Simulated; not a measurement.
{"formula": "Sr6Sc2Al4O15", "space_group": "C2", "property": "point defect", "of": {"defect": "Fe on Sc's site"}, "method": {"name": "HSE06 supercell at one k-point, with the atoms held where r²SCAN left them after a search in PBEsol, and corrected for its size", "program": "VASP 6.6.1, with our DFT code for the band gap and the permittivities, and pydefect 0.10.1 for the correction", "known_error": "Twelve levels of V to Ni in five semiconductors, none an oxide or halide, lay 0.2 eV too near the valence band on average and up to 0.75."}, "notes": ["Charges from +3 to −3 were calculated, in a supercell of 108 atoms whose images lie 11.7 Å apart. There, at one mean-value k-point, away from Γ, VASP relaxed 39 defect structures with PBEsol, and then, with r²SCAN, the best at each charge that the defect held. A relaxation stops, often at its first step in the second functional, once it is predicted to gain under 4 meV more in the first or 8 meV in the second, and that gain is counted. One that runs out of steps may have up to 50 meV left. The size correction (after Kumagai and Oba) uses a static permittivity of 13.2 to 18.2 by axis.", "Only the nearest neighbours are listed, so longer bonds may be left out.", "The remaining notes are on the crystal's structure and ground state.", "The gap in r²SCAN is typically 20 to 30% too narrow, by our tests."], "caution": "Some of these results are doubtful; see the notes after them.", "values": {"host_band_gap_eV": 5.78, "stable_charges": [1, 0, -1, -3], "further_charges_may_be_stable": true, "transition_levels": [{"charges": "+1/0", "above_valence_band_eV": 0.37, "below_conduction_band_eV": 5.4}, {"charges": "0/-1", "above_valence_band_eV": 3.19, "below_conduction_band_eV": 2.59}, {"charges": "-1/-3", "above_valence_band_eV": 5.55, "below_conduction_band_eV": 0.22}]}, "structure": {"cell": {"a": 17.215, "b": 5.626, "c": 7.559, "beta": 91.33}, "sites": [["Sr", "2a", 0, 0, 0], ["Sr", "2b", 0, 0.9401, 0.5], ["Sr", "4c", 0.1621, 0.5464, 0.9722], ["Sr", "4c", 0.1736, 0.5268, 0.4983], ["Sc", "4c", 0.1583, 0.0263, 0.2489], ["Al", "4c", 0.0153, 0.5007, 0.2283], ["Al", "4c", 0.1923, 0.0352, 0.7552], ["O", "2a", 0, 0.4846, 0], ["O", "4c", 0.0549, 0.2225, 0.2779], ["O", "4c", 0.0707, 0.6064, 0.6894], ["O", "4c", 0.0874, 0.7222, 0.2537], ["O", "4c", 0.1401, 0.03, 0.9535], ["O", "4c", 0.1616, 0.0296, 0.5303], ["O", "4c", 0.2383, 0.3012, 0.2278], ["O", "4c", 0.2472, 0.3006, 0.7664]], "relaxed_in": "r²SCAN", "starting_structure": "a guess, made by putting other elements into another crystal's structure, and relaxing or resizing it with learned potentials"}, "ground_state": {"method": "r²SCAN", "program": "our DFT code", "energy_above_hull_meV_per_atom": 0, "magnetic_order": "none"}, "notes_on_the_results": {"notes": ["VASP then ran HSE06 on seven of the defect's structures and on the perfect cell, with the atoms held. Those are the states that were stable in r²SCAN or might become so, with any other spin that lay lowest in PBEsol but that neither of the two could hold, and the hybrid hasn't tested any other charge. The valence-band top is the perfect cell's highest level, moved by r²SCAN's step from its k-point to the true top, and the gap of 5.8 eV is HSE06's by our DFT code.", "As the Fermi level rises through the gap, the defect's charge goes from +1 to 0, then −1, then −3. (+1/0) lies 0.37 eV above the valence-band top and 5.40 eV below the conduction-band bottom. (0/−1) lies 3.19 eV above the valence-band top and 2.59 eV below the conduction-band bottom. (−1/−3) lies 5.55 eV above the valence-band top and 0.22 eV below the conduction-band bottom. It takes more than one electron at once (negative U), and there the charge −2 lies 0.50 eV higher.", "Counting from the valence-band top, the study from r²SCAN's energies, in the same gap, has (+2/+1) at 0.50 eV; (+1/0) at 1.12 eV; (0/−1) at 3.59 eV; (−1/−3) at 5.54 eV.", "At a charge of −1, with four unpaired electrons and 94% of the atoms' spin on one Fe, it has 6 O at 2.05 to 2.35 Å, where Sc had 6 O at 2.07 to 2.25 Å. At a charge of 0, with five unpaired electrons and 87% of the atoms' spin on one Fe, it has 6 O at 1.99 to 2.35 Å, where Sc had 6 O at 2.07 to 2.25 Å. At a charge of −3, with four unpaired electrons and 94% of the atoms' spin on one Fe, it has 6 O at 2.08 to 2.27 Å, where Sc had 6 O at 2.07 to 2.25 Å, and one O atom has moved 1.3 Å off its site. At a charge of +1, with four unpaired electrons and 90% of the atoms' spin on one Fe, it has 6 O at 1.87 to 2.40 Å, where Sc had 6 O at 2.07 to 2.25 Å.", "At a charge of +3 the run of a structure that isn't among the stable ones in r²SCAN didn't finish soundly, and is left out.", "Where Fe has a partly filled d or f shell, its levels are less sure, since its structures and spins come from semilocal functionals, and a hybrid too can misplace such a shell. At a charge of +3 a state with two unpaired electrons lay lowest in PBEsol, but had some of its charge in a band. So the one that was kept, with no unpaired electrons, may be an excited state, and that charge more stable than it seems. That near the conduction-band bottom, and at so high a charge, (−1/−3) may not lie in the gap at all, given the error of the correction for the cell's size.", "In the study in r²SCAN, the last electron at a charge of −3 is bound hardly more deeply, if at all, than one that traps itself in the perfect crystal, which gains perhaps 0.50 eV with its self-interaction avoided. So it may belong or pass to the host, and that charge may not be stable. HSE06 often makes so wide a gap too narrow, by a few tenths of an eV or, in the widest, by over 2 eV, so levels may lie further from one edge or both than is given, and one just inside the true gap may be missed."]}, "run_times": {"this_property": ["Our DFT code, r²SCAN single point (27 atoms, 24 k-points): 25 s on 4 vCPUs (Intel Xeon).", "Our DFT code, HSE06 single point with band energies (27 atoms, 15 k-points, bands at 2 k-points): 97 s on 16 vCPUs (Intel Xeon).", "Our DFT code, r²SCAN single point with band energies (27 atoms, 50 k-points, bands at 4 k-points): 13 s on 16 vCPUs (Intel Xeon).", "Our DFT code, r²SCAN DFPT Γ-point phonons, permittivity and Born charges with their ground state (27 atoms, 24 k-points, further k-points of its own for the field's response): 82 s on 16 vCPUs (Intel Xeon).", "pydefect, finite-size charge corrections, 46 runs: 2 to 4 s each on 4 vCPUs, summing to 2.0 min.", "Its runs, timed or not, include those on the perfect crystal, and the semilocal search for the defect's structures."]}}